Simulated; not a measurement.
{"formula": "LaRh2GaP", "space_group": "P4/nmm", "property": "plasma frequency and Fermi velocity", "method": {"name": "r²SCAN", "program": "The DFT code and BoltzTraP2 26.3.1", "known_error": "In our tests on 28 metals, its plasma frequencies missed the measured ones by 13% in the median and were mostly too high, most of all in the magnets Fe and FeSn, at 1.7 and 2.6 times the measured."}, "notes": ["BoltzTraP2 interpolated the bands from 720 irreducible k-points. The sums over the Fermi surface are at 300 K, without spin–orbit coupling. The plasma frequency is Drude's, unscreened. All electrons are taken to have one mean free path λ, which isn't calculated. Correlations that make electrons heavier are left out."], "values": {"plasma_frequency_eV": 4.08, "rms_fermi_velocity_1e5_m_per_s": 4.18, "resistivity_times_mean_free_path_1e-16_ohm_m2": 13.3, "lowest_plasma_frequency_eV": 3.73, "highest_plasma_frequency_eV": 4.24, "resistivity_times_mean_free_path_along_best_axis_1e-16_ohm_m2": 12.0, "resistivity_times_mean_free_path_along_worst_axis_1e-16_ohm_m2": 16.8}, "structure": {"origin_choice": 2, "cell": {"a": 4.119, "c": 10.382}, "sites": [["La", "2c", 0.25, 0.25, 0.2481], ["Rh", "2a", 0.75, 0.25, 0], ["Rh", "2c", 0.25, 0.25, 0.6485], ["Ga", "2b", 0.75, 0.25, 0.5], ["P", "2c", 0.25, 0.25, 0.8731]], "relaxed_in": "r²SCAN", "starting_structure": "a calculated one from the Open Quantum Materials Database"}, "ground_state": {"method": "r²SCAN", "program": "dft", "energy_above_hull_meV_per_atom": 51, "magnetic_order": "none"}, "notes_on_the_results": {"notes": ["The plasma frequency is 4.24 eV in the ab plane and 3.73 along c, with a root mean square of 4.08. On their own k-mesh, these sums have 0.64 states per eV and atom at the Fermi level.", "The resistivity times λ is 12.0 × 10⁻¹⁶ Ω m² in the ab plane and 16.8 along c, with a harmonic mean of 13.3."]}, "run_times": {"this_property": ["r²SCAN single point with band energies (10 atoms, 256 k-points, bands at 50 k-points): 16 s on 4 vCPUs (AMD EPYC).", "r²SCAN single point with band energies, 6 runs (10 atoms, 256 k-points): from 9 s (bands at 126 k-points) to 18 s (bands at 320 k-points) on 16 vCPUs (AMD EPYC), summing to 81 s.", "BoltzTraP2, band interpolation and Boltzmann transport, 4 runs (10 atoms, 8 bands): from 4 s (50 irreducible k-points) to 7 s (720 irreducible k-points) on 4 vCPUs (AMD EPYC), summing to 19 s.", "Together these used 24 vCPU-minutes."]}}